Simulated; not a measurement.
{"formula": "AgTeO2(NO3)", "space_group": "Pbcn", "property": "electric field gradients and quadrupole couplings", "method": {"name": "r²SCAN", "program": "dft", "known_error": "In our tests on 74 crystals, 83 quadrupole couplings of various elements lay typically 10% from the measured ones, and within 25% four times in five, though small ones can be far off."}, "notes": ["The gradients are for atoms at rest. Vzz is the tensor's principal value of largest size. A coupling is the size of eQVzz/h, for the isotope's tabulated quadrupole moment Q (Stone, IAEA, INDC(NDS)-0833, 2021). A site's number counts its element's sites in the structure's order.", "Spin–orbit coupling is left out, which can move the gradients at and beside Te. In our tests it moved some heavy elements' by next to nothing, and Bi's in Bi₂Se₃ by over half.", "The remaining notes are on the crystal's structure and ground state.", "r²SCAN puts Cu's and Ag's filled d levels too high, so such a compound's gap is typically 0.8 to 1.5 eV too narrow, and can close."], "caution": "Some of these results are doubtful; see the notes after them.", "values": {"sites": {"Ag": {"Vzz_1e21_V_per_m2": -6.37, "asymmetry": 0.52}, "N": {"Vzz_1e21_V_per_m2": -1.02, "asymmetry": 0.07, "Vzz_axis": "at 90° to its shortest bond (to O)", "isotope": "14N", "quadrupole_coupling_size_MHz": 0.506, "highest_NQR_line_MHz": 0.389}, "Te": {"Vzz_1e21_V_per_m2": -48.3, "asymmetry": 0.42}, "O1": {"Vzz_1e21_V_per_m2": 21.3, "asymmetry": 0.77, "isotope": "17O", "quadrupole_coupling_size_MHz": 13.2, "highest_NQR_line_MHz": 3.63}, "O2": {"Vzz_1e21_V_per_m2": 21.2, "asymmetry": 0.93, "isotope": "17O", "quadrupole_coupling_size_MHz": 13.1, "highest_NQR_line_MHz": 3.51}, "O3": {"Vzz_1e21_V_per_m2": 10.5, "asymmetry": 0.75, "isotope": "17O", "quadrupole_coupling_size_MHz": 6.51, "highest_NQR_line_MHz": 1.79}}}, "structure": {"cell": {"a": 5.561, "b": 14.187, "c": 5.316}, "sites": [["Ag", "4c", 0, 0.1168, 0.25], ["N", "4c", 0, 0.7567, 0.25], ["Te", "4c", 0, 0.4381, 0.25], ["O", "4c", 0, 0.846, 0.25], ["O", "8d", 0.144, 0.2864, 0.6113], ["O", "8d", 0.2056, 0.4772, 0.9369]], "relaxed_in": "r²SCAN", "starting_structure": "a measured one from the Crystallography Open Database"}, "ground_state": {"method": "r²SCAN", "program": "dft", "energy_above_hull_meV_per_atom": 15, "magnetic_order": "none"}, "notes_on_the_results": {"notes": ["Among the atoms of N, Vzz lies along 2 different directions.", "By Löwdin's projections, N's p orbital along the axis of Vzz holds 1.16 electrons, and the two across it 0.98 each on average. These counts move charge from anions to cations, so they compare only between sites with like neighbours, and to about 0.03 electron. In our tests an imbalance of under 0.2 electron followed the gradient poorly.", "Where the asymmetry is near 1, Vzz's sign and axis say little."]}, "run_times": {"this_property": ["r²SCAN single point with electric field gradients (32 atoms, 100 k-points): 16 s on 16 vCPUs (AMD EPYC).", "r²SCAN single point (32 atoms, 100 k-points): 18 s on 16 vCPUs (AMD EPYC).", "Together these used 9.1 vCPU-minutes."]}}